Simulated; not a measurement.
{"formula": "ScAu4Zn3", "space_group": "P4/mmm", "property": "plasma frequency and Fermi velocity", "method": {"name": "r²SCAN", "program": "The DFT code and BoltzTraP2 26.3.1", "known_error": "In our tests on 28 metals, its plasma frequencies missed the measured ones by 13% in the median and were mostly too high, most of all in the magnets Fe and FeSn, at 1.7 and 2.6 times the measured."}, "notes": ["BoltzTraP2 interpolated the bands from 366 irreducible k-points. The sums over the Fermi surface are at 300 K, without spin–orbit coupling. The plasma frequency is Drude's, unscreened. All electrons are taken to have one mean free path λ, which isn't calculated. Correlations that make electrons heavier are left out."], "values": {"plasma_frequency_eV": 6.72, "rms_fermi_velocity_1e5_m_per_s": 9.33, "resistivity_times_mean_free_path_1e-16_ohm_m2": 10.4, "lowest_plasma_frequency_eV": 6.58, "highest_plasma_frequency_eV": 7.0, "resistivity_times_mean_free_path_along_best_axis_1e-16_ohm_m2": 9.44, "resistivity_times_mean_free_path_along_worst_axis_1e-16_ohm_m2": 11.0}, "structure": {"cell": {"a": 4.507, "c": 6.528}, "sites": [["Sc", "1a", 0, 0, 0], ["Au", "4i", 0, 0.5, 0.2621], ["Zn", "1b", 0, 0, 0.5], ["Zn", "1c", 0.5, 0.5, 0], ["Zn", "1d", 0.5, 0.5, 0.5]], "relaxed_in": "r²SCAN", "starting_structure": "a calculated one from the Alexandria database"}, "ground_state": {"method": "r²SCAN", "program": "dft", "energy_above_hull_meV_per_atom": 50, "magnetic_order": "none"}, "notes_on_the_results": {"notes": ["The plasma frequency is 6.58 eV in the ab plane and 7.00 along c, with a root mean square of 6.72. On their own k-mesh, these sums have 0.33 states per eV and atom at the Fermi level.", "The resistivity times λ is 11.0 × 10⁻¹⁶ Ω m² in the ab plane and 9.44 along c, with a harmonic mean of 10.4."]}, "run_times": {"this_property": ["r²SCAN single point with band energies, 2 runs (8 atoms, 360 k-points): 16 s (bands at 63 k-points) and 16 s (bands at 160 k-points) on 4 vCPUs (AMD EPYC).", "r²SCAN single point with band energies, 3 runs (8 atoms, 360 k-points): from 9 s (bands at 366 k-points) to 17 s (bands at 320 k-points) on 16 vCPUs (AMD EPYC), summing to 41 s.", "BoltzTraP2, band interpolation and Boltzmann transport, 3 runs (8 atoms, 6 bands): from 13 s (63 irreducible k-points) to 16 s (366 irreducible k-points) on 4 vCPUs (AMD EPYC), summing to 43 s.", "Together these used 16 vCPU-minutes."]}}